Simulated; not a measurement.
{"formula": "CuSeO3", "space_group": "C2/m", "property": "refractive index and optical absorption", "method": {"name": "r²SCAN+rVV10 by independent particles, moved to HSE06's gap, without excitons, local fields, phonons or spin–orbit coupling", "program": "dft", "known_error": "We have no test on magnets, and in our tests on 54 other crystals with direct gaps over 1.2 eV, it missed the refractive index measured below the gap by 3% on average."}, "notes": ["The onsets share the error of HSE06's gap. In our tests on nine magnetic oxides of copper, HSE06's gap was always wider than the measured one, by 1.4 eV on average.", "The remaining notes are on the crystal's structure and ground state.", "r²SCAN binds monovalent Cu in oxides too weakly against divalent Cu and the metal, by about 0.1 eV for each Cu atom in our test against measurement. So it makes Cu₂O unstable against CuO and Cu, though the real one is stable.", "Without a U, the gap in r²SCAN+rVV10 of a compound with moments on an open d shell can be several times too narrow.", "r²SCAN+rVV10 can choose the wrong magnetic order, or give one to a crystal that really has none."], "caution": "Some of these results are doubtful; see the notes after them.", "values": {"refractive_index_at_long_wavelengths": 2.02, "electronic_permittivity": 4.1, "refractive_index_at_589_nm": 2.11, "refractive_index_at_589_nm_by_polarisation": {"at 33° from c": 1.89, "at 17° from a": 2.15, "along b": 2.28}, "birefringence_at_long_wavelengths": 0.332, "birefringence_at_589_nm": 0.396, "abbe_number": 13, "onset_of_direct_absorption_at_1_per_μm_eV": 3.14, "onset_above_band_gap_eV": 0.02, "onset_of_direct_absorption_at_10_per_μm_eV": 3.18, "direct_absorption_at_589_nm_per_μm": 0, "efficiency_of_an_ideal_solar_cell_0.5_μm_thick_by_direct_absorption_percent": 3.1}, "structure": {"cell": {"a": 5.229, "b": 8.18, "c": 6.496, "beta": 105.79}, "sites": [["Cu", "4g", 0, 0.1802, 0], ["Se", "4i", 0.3281, 0, 0.6892], ["O", "4i", 0.0882, 0, 0.8312], ["O", "8j", 0.0252, 0.3376, 0.7872]], "relaxed_in": "r²SCAN+rVV10", "starting_structure": "a calculated one from the Alexandria database"}, "ground_state": {"method": "r²SCAN+rVV10", "program": "dft", "energy_above_hull_meV_per_atom": 36, "magnetic_order": "antiferromagnetic"}, "notes_on_the_results": {"notes": ["Every transition is moved up by 2.06 eV, which makes the least direct gap 3.14 eV, as in HSE06. That is also its band gap, to within 0.02 eV.", "The transition across r²SCAN+rVV10's least direct gap is weak: its Kane energy 2|p|²/m is 0.12 eV, as a mean over polarisations. No transition at that point up to 3.0 eV higher has a mean Kane energy of 1 eV. But absorption is strong just above that gap, so the transition across the least direct gap doesn't describe the edge.", "The polarisations' onsets lie close together: their spread, from where one reaches 1 per μm to where all do, is 0.07 eV.", "Up to 10 eV, the mean ε₂, smoothed by 0.1 eV, has peaks of 1.5 at 3.3 eV, 4.1 at 4.0 eV, 1.8 at 5.3 eV and 4.1 at 8.3 eV.", "Sunlight (AM1.5G) offers 1.3 mA/cm² above the band gap of 3.13 eV, of which a film 500 nm thick on a mirror, with no reflection at its front, absorbs 1.2. With only the radiative loss of a perfect absorber with that gap, a film's efficiency would be 3.1%. That is as uncertain as the absorption near the edge.", "The shift exceeds the gap that it corrects, so the strength of the absorption near the edge is uncertain. Where that absorption is strong, the index is uncertain too, even at long wavelengths. In a magnet one shift for all transitions is crude, and those within an ion's own shell, which colour many such crystals, are missing. Local fields would lower the index and the absorption most for light polarised perpendicular to its layers. In our tests on four layered semiconductors, that index less the one within the layers was 0.2 to 0.6 too high, so a large birefringence may be half the real one, and a small one many times too small or of the wrong sign.", "The remaining notes are on the crystal's structure and ground state.", "The crystal lies 36 meV per atom above another structure of this formula, one from the Materials Project in space group Pbca."]}, "run_times": {"this_property": ["HSE06 single point with band energies (20 atoms, 36 k-points, bands at 7 k-points, spin-polarised): 62 s on 16 vCPUs (Intel Xeon).", "r²SCAN+rVV10 single point with independent-particle optics (20 atoms, 147 k-points, 165 bands, k·p interpolation between the k-points, spin-polarised): 90 s on 16 vCPUs (Intel Xeon).", "r²SCAN+rVV10 single point with independent-particle optics (20 atoms, 147 k-points, 1 k-point for the optics, 26 empty bands, spin-polarised): 82 s on 16 vCPUs (Intel Xeon).", "Together these used 62 vCPU-minutes."]}}